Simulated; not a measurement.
{"series": "Guests in place of Al at the coincidence interface of RuAl(110) with Ta-terminated WC-type TaN(0001)", "what_changes": "the guest", "about": "These values are gathered from the members' own records, and the series may have further members that aren't given here. A pair of members is compared in the methods that have both. The methods disagree on it if two put it in opposite orders, each by more than any stated margin, and it's otherwise too close to tell if one is within that margin. Signs are counted likewise. A percentage is null where the mean size is within the margin. Agreement between methods doesn't show that they're right.", "quantities": [{"quantity": "segregation energy, in eV: the guest's lowest form at the interface less its lowest in the bulk, so negative where it's bound", "methods_and_checks": [{"for": ["Si in place of Al", "P in place of Al", "S in place of Al", "Cl in place of Al", "Ti in place of Al", "Cu in place of Al", "Mo in place of Al", "Ru in place of Al", "W in place of Al"], "about": "r²SCAN relaxations, from a learned potential's search, with the other methods as single points on those structures, scaled to their own lattices. They're at 0 K, with one guest in a small periodic cell. A guest is kept to its named sort of site, in the bulk too, though it may prefer another. In our tests on 6 cases at interfaces, twice the area moved the lowest segregation energy by 0.04 eV on average (8% of the mean size, and at most 0.11 eV), and the change in the work of separation by 0.07 eV on average (8% of the mean size, and at most 0.18 eV). Harder searches on other potentials found a form over 0.05 eV lower, in the bulk or at the interface, in none of 20 random cases, and on the faces in 4 of 20. None of those tests had a compound wire or SiO2. Too few measurements could be compared to pass or fail our segregation energies at interfaces. Against the only one, a loosely measured enthalpy at Al's interface with Al₂O₃, r²SCAN bound the guest too weakly, by 57% of the measured size."}, {"for": ["Mn in place of Al", "Co in place of Al"], "about": "r²SCAN relaxations, from a learned potential's search, with the other methods as single points on those structures, scaled to their own lattices. They're at 0 K, with one guest in a small periodic cell. A guest is kept to its named sort of site, in the bulk too, though it may prefer another. In our tests on 6 cases at interfaces, twice the area moved the lowest segregation energy by 0.04 eV on average (8% of the mean size, and at most 0.11 eV), and the change in the work of separation by 0.07 eV on average (8% of the mean size, and at most 0.18 eV). Harder searches on other potentials found a form over 0.05 eV lower, in the bulk or at the interface, in none of 20 random cases, and on the faces in 4 of 20. None of those tests had a compound wire or SiO2. Too few measurements could be compared to pass or fail our segregation energies at interfaces. Against the only one, a loosely measured enthalpy at Al's interface with Al₂O₃, r²SCAN bound the guest too weakly, by 57% of the measured size."}], "members": [{"member": "Si in place of Al", "r²SCAN": -0.23, "PBEsol": -0.19, "RPBE": -0.23}, {"member": "P in place of Al", "r²SCAN": -0.65, "PBEsol": -0.57, "RPBE": -0.62}, {"member": "S in place of Al", "r²SCAN": -1.13, "PBEsol": -1.06, "RPBE": -1.11}, {"member": "Cl in place of Al", "r²SCAN": -1.52, "PBEsol": -1.46, "RPBE": -1.44}, {"member": "Ti in place of Al", "r²SCAN": 0.03, "PBEsol": 0.01, "RPBE": 0.0}, {"member": "Mn in place of Al", "r²SCAN": -0.08, "PBEsol": -0.06, "RPBE": -0.07}, {"member": "Co in place of Al", "r²SCAN": -0.18, "PBEsol": -0.6, "RPBE": -0.5}, {"member": "Cu in place of Al", "r²SCAN": -0.46, "PBEsol": -0.46, "RPBE": -0.47}, {"member": "Mo in place of Al", "r²SCAN": 0.09, "PBEsol": 0.06, "RPBE": 0.06}, {"member": "Ru in place of Al", "r²SCAN": -0.75, "PBEsol": -1.07, "RPBE": -0.93}, {"member": "W in place of Al", "r²SCAN": 0.14, "PBEsol": 0.11, "RPBE": 0.11}], "agreement": {"margin": 0.05, "PBEsol against r²SCAN": {"on_each_member's_sign": {"agree": 10, "disagree": 0, "too_close_to_tell": 1}, "on_each_pair's_order": {"agree": 49, "disagree": 1, "too_close_to_tell": 5}, "mean_difference": -0.05, "mean_absolute_difference_as_percent_of_the_mean_size": 20.7, "mean_absolute_difference_in_changes_between_members_as_percent_of_their_mean_size": 26.6}, "RPBE against r²SCAN": {"on_each_member's_sign": {"agree": 10, "disagree": 0, "too_close_to_tell": 1}, "on_each_pair's_order": {"agree": 52, "disagree": 0, "too_close_to_tell": 3}, "mean_difference": -0.0418, "mean_absolute_difference_as_percent_of_the_mean_size": 14.1, "mean_absolute_difference_in_changes_between_members_as_percent_of_their_mean_size": 18.3}}}, {"quantity": "change in the ideal work of separation, in eV for each guest, when the interface is parted into two free faces, with the guest on the face of the wire", "methods_and_checks": [{"for": ["Si in place of Al", "P in place of Al", "S in place of Al", "Cl in place of Al", "Ti in place of Al", "Cu in place of Al", "Mo in place of Al", "Ru in place of Al", "W in place of Al"], "about": "r²SCAN relaxations, from a learned potential's search, with the other methods as single points on those structures, scaled to their own lattices. They're at 0 K, with one guest in a small periodic cell. A guest is kept to its named sort of site, in the bulk too, though it may prefer another. In our tests on 6 cases at interfaces, twice the area moved the lowest segregation energy by 0.04 eV on average (8% of the mean size, and at most 0.11 eV), and the change in the work of separation by 0.07 eV on average (8% of the mean size, and at most 0.18 eV). Harder searches on other potentials found a form over 0.05 eV lower, in the bulk or at the interface, in none of 20 random cases, and on the faces in 4 of 20. None of those tests had a compound wire or SiO2. This sort missed its lab check, of the sign of a guest's effect on adhesion. With the guest in the lowest form that counted on either face, r²SCAN (in some cases r²SCAN+rVV10) had the right sign in 12 of 13 cases where it lowers a measured adhesion, and in 6 of 11 where it raises one (3 of 11 before we found values on oxides' faces unsound, and stopped counting them). With the guest kept on the wire's face those were 9 of 13 and 9 of 11. Most of the measurements are loose, and a bare face can be far more reactive than a real one."}, {"for": ["Mn in place of Al", "Co in place of Al"], "about": "r²SCAN relaxations, from a learned potential's search, with the other methods as single points on those structures, scaled to their own lattices. They're at 0 K, with one guest in a small periodic cell. A guest is kept to its named sort of site, in the bulk too, though it may prefer another. In our tests on 6 cases at interfaces, twice the area moved the lowest segregation energy by 0.04 eV on average (8% of the mean size, and at most 0.11 eV), and the change in the work of separation by 0.07 eV on average (8% of the mean size, and at most 0.18 eV). Harder searches on other potentials found a form over 0.05 eV lower, in the bulk or at the interface, in none of 20 random cases, and on the faces in 4 of 20. None of those tests had a compound wire or SiO2. This sort missed its lab check, of the sign of a guest's effect on adhesion. With the guest in the lowest form that counted on either face, r²SCAN (in some cases r²SCAN+rVV10) had the right sign in 12 of 13 cases where it lowers a measured adhesion, and in 6 of 11 where it raises one (3 of 11 before we found values on oxides' faces unsound, and stopped counting them). With the guest kept on the wire's face those were 9 of 13 and 9 of 11. Most of the measurements are loose, and a bare face can be far more reactive than a real one."}], "members": [{"member": "Si in place of Al", "note": "In r²SCAN, on the faces, the cell without the guest is magnetic, which may be an artefact. In r²SCAN, on the faces, the final single point has forces of up to 0.26 eV/Å, so the form may lie somewhat lower. The clean RuAl parts more easily within itself, so this isn't where the joint would break, and its own atoms may also gain by staying on the other face.", "r²SCAN": 0.1, "PBEsol": 0.14, "RPBE": 0.1}, {"member": "P in place of Al", "note": "In r²SCAN, on the faces, the cell without the guest is magnetic, which may be an artefact. In r²SCAN, on the faces, the final single point has forces of up to 0.26 eV/Å, so the form may lie somewhat lower. The clean RuAl parts more easily within itself, so this isn't where the joint would break, and its own atoms may also gain by staying on the other face.", "r²SCAN": -0.06, "PBEsol": -0.01, "RPBE": -0.07}, {"member": "S in place of Al", "note": "In r²SCAN, on the faces, the cell without the guest is magnetic, which may be an artefact. In r²SCAN, on the faces, the final single point has forces of up to 0.53 eV/Å, so the form may lie somewhat lower. The clean RuAl parts more easily within itself, so this isn't where the joint would break, and its own atoms may also gain by staying on the other face.", "r²SCAN": -0.34, "PBEsol": -0.27, "RPBE": -0.36}, {"member": "Cl in place of Al", "note": "In r²SCAN, on the faces, the program questioned a state or an energy (lower_energy_magnetic_state). In r²SCAN, on the faces, the cell without the guest is magnetic, which may be an artefact. In r²SCAN, on the faces, the final single point has forces of up to 0.26 eV/Å, so the form may lie somewhat lower. The clean RuAl parts more easily within itself, so this isn't where the joint would break, and its own atoms may also gain by staying on the other face.", "r²SCAN": -2.16, "PBEsol": -1.64, "RPBE": -2.23}, {"member": "Ti in place of Al", "note": "In r²SCAN, on the faces, the cell without the guest is magnetic, which may be an artefact. The clean RuAl parts more easily within itself, so this isn't where the joint would break, and its own atoms may also gain by staying on the other face.", "r²SCAN": -0.1, "PBEsol": -0.07, "RPBE": -0.05}, {"member": "Mn in place of Al", "note": "In r²SCAN, on the faces, the cell without the guest is magnetic, which may be an artefact. The clean RuAl parts more easily within itself, so this isn't where the joint would break, and its own atoms may also gain by staying on the other face.", "r²SCAN": -0.01, "PBEsol": -0.05, "RPBE": -0.03}, {"member": "Co in place of Al", "note": "In r²SCAN, on the faces, the program questioned a state or an energy (lower_state_not_reached). In r²SCAN, on the faces, the cell without the guest is magnetic, which may be an artefact. The clean RuAl parts more easily within itself, so this isn't where the joint would break, and its own atoms may also gain by staying on the other face.", "r²SCAN": 0.12, "PBEsol": 0.51, "RPBE": 0.45}, {"member": "Cu in place of Al", "note": "In r²SCAN, on the faces, the cell without the guest is magnetic, which may be an artefact. In r²SCAN, on the faces, the program questioned a state or an energy (lower_state_not_reached). In r²SCAN, on the faces, the final single point has forces of up to 0.54 eV/Å, so the form may lie somewhat lower. The clean RuAl parts more easily within itself, so this isn't where the joint would break, and its own atoms may also gain by staying on the other face.", "r²SCAN": 0.2, "PBEsol": 0.29, "RPBE": 0.19}, {"member": "Mo in place of Al", "note": "In r²SCAN, on the faces, the program questioned a state or an energy (lower_energy_magnetic_state). In r²SCAN, on the faces, the cell without the guest is magnetic, which may be an artefact. The clean RuAl parts more easily within itself, so this isn't where the joint would break, and its own atoms may also gain by staying on the other face.", "r²SCAN": -0.22, "PBEsol": -0.2, "RPBE": -0.18}, {"member": "Ru in place of Al", "note": "In r²SCAN, on the faces, the cell without the guest is magnetic, which may be an artefact. In r²SCAN, on the faces, the final single point has forces of up to 0.53 eV/Å, so the form may lie somewhat lower. The clean RuAl parts more easily within itself, so this isn't where the joint would break, and its own atoms may also gain by staying on the other face.", "r²SCAN": 0.58, "PBEsol": 0.91, "RPBE": 0.79}, {"member": "W in place of Al", "note": "In r²SCAN, on the faces, the program questioned a state or an energy (lower_energy_magnetic_state). In r²SCAN, on the faces, the cell without the guest is magnetic, which may be an artefact. The clean RuAl parts more easily within itself, so this isn't where the joint would break, and its own atoms may also gain by staying on the other face.", "r²SCAN": -0.26, "PBEsol": -0.23, "RPBE": -0.22}], "agreement": {"margin": 0.05, "PBEsol against r²SCAN": {"on_each_member's_sign": {"agree": 9, "disagree": 0, "too_close_to_tell": 2}, "on_each_pair's_order": {"agree": 48, "disagree": 1, "too_close_to_tell": 6}, "mean_difference": 0.139, "mean_absolute_difference_as_percent_of_the_mean_size": 38.8, "mean_absolute_difference_in_changes_between_members_as_percent_of_their_mean_size": 30.1}, "RPBE against r²SCAN": {"on_each_member's_sign": {"agree": 9, "disagree": 0, "too_close_to_tell": 2}, "on_each_pair's_order": {"agree": 49, "disagree": 1, "too_close_to_tell": 5}, "mean_difference": 0.0491, "mean_absolute_difference_as_percent_of_the_mean_size": 19.3, "mean_absolute_difference_in_changes_between_members_as_percent_of_their_mean_size": 18.5}}}, {"quantity": "change in the ideal work of separation, in eV for each guest, when the interface is parted into two free faces, with the guest on the face of the other material", "methods_and_checks": [{"for": ["Si in place of Al", "P in place of Al", "S in place of Al", "Cl in place of Al", "Cu in place of Al", "Ru in place of Al"], "about": "r²SCAN relaxations, from a learned potential's search, with the other methods as single points on those structures, scaled to their own lattices. They're at 0 K, with one guest in a small periodic cell. A guest is kept to its named sort of site, in the bulk too, though it may prefer another. In our tests on 6 cases at interfaces, twice the area moved the lowest segregation energy by 0.04 eV on average (8% of the mean size, and at most 0.11 eV), and the change in the work of separation by 0.07 eV on average (8% of the mean size, and at most 0.18 eV). Harder searches on other potentials found a form over 0.05 eV lower, in the bulk or at the interface, in none of 20 random cases, and on the faces in 4 of 20. None of those tests had a compound wire or SiO2. This sort missed its lab check, of the sign of a guest's effect on adhesion. With the guest in the lowest form that counted on either face, r²SCAN (in some cases r²SCAN+rVV10) had the right sign in 12 of 13 cases where it lowers a measured adhesion, and in 6 of 11 where it raises one (3 of 11 before we found values on oxides' faces unsound, and stopped counting them). With the guest kept on the wire's face those were 9 of 13 and 9 of 11. Most of the measurements are loose, and a bare face can be far more reactive than a real one."}, {"for": ["Co in place of Al"], "about": "r²SCAN relaxations, from a learned potential's search, with the other methods as single points on those structures, scaled to their own lattices. They're at 0 K, with one guest in a small periodic cell. A guest is kept to its named sort of site, in the bulk too, though it may prefer another. In our tests on 6 cases at interfaces, twice the area moved the lowest segregation energy by 0.04 eV on average (8% of the mean size, and at most 0.11 eV), and the change in the work of separation by 0.07 eV on average (8% of the mean size, and at most 0.18 eV). Harder searches on other potentials found a form over 0.05 eV lower, in the bulk or at the interface, in none of 20 random cases, and on the faces in 4 of 20. None of those tests had a compound wire or SiO2. This sort missed its lab check, of the sign of a guest's effect on adhesion. With the guest in the lowest form that counted on either face, r²SCAN (in some cases r²SCAN+rVV10) had the right sign in 12 of 13 cases where it lowers a measured adhesion, and in 6 of 11 where it raises one (3 of 11 before we found values on oxides' faces unsound, and stopped counting them). With the guest kept on the wire's face those were 9 of 13 and 9 of 11. Most of the measurements are loose, and a bare face can be far more reactive than a real one."}], "members": [{"member": "Si in place of Al", "note": "In r²SCAN, on the faces, the cell without the guest is magnetic, which may be an artefact. In r²SCAN, on the faces, the final single point has forces of up to 0.26 eV/Å, so the form may lie somewhat lower. The clean RuAl parts more easily within itself, so this isn't where the joint would break, and its own atoms may also gain by staying on the other face.", "r²SCAN": 2.96, "PBEsol": 3.35, "RPBE": 2.8}, {"member": "P in place of Al", "note": "In r²SCAN, on the faces, the cell without the guest is magnetic, which may be an artefact. In r²SCAN, on the faces, the final single point has forces of up to 0.26 eV/Å, so the form may lie somewhat lower. The clean RuAl parts more easily within itself, so this isn't where the joint would break, and its own atoms may also gain by staying on the other face.", "r²SCAN": 1.35, "PBEsol": 1.9, "RPBE": 1.25}, {"member": "S in place of Al", "note": "In r²SCAN, on the faces, the cell without the guest is magnetic, which may be an artefact. In r²SCAN, on the faces, the final single point has forces of up to 0.53 eV/Å, so the form may lie somewhat lower. The clean RuAl parts more easily within itself, so this isn't where the joint would break, and its own atoms may also gain by staying on the other face.", "r²SCAN": -1.04, "PBEsol": -0.48, "RPBE": -1.13}, {"member": "Cl in place of Al", "note": "In r²SCAN, on the faces, the program questioned a state or an energy (lower_energy_magnetic_state). In r²SCAN, on the faces, the cell without the guest is magnetic, which may be an artefact. In r²SCAN, on the faces, the final single point has forces of up to 0.26 eV/Å, so the form may lie somewhat lower. The clean RuAl parts more easily within itself, so this isn't where the joint would break, and its own atoms may also gain by staying on the other face.", "r²SCAN": -3.45, "PBEsol": -2.78, "RPBE": -3.34}, {"member": "Co in place of Al", "note": "In r²SCAN, on the faces, the program questioned a state or an energy (lower_state_not_reached). In r²SCAN, on the faces, the cell without the guest is magnetic, which may be an artefact. The clean RuAl parts more easily within itself, so this isn't where the joint would break, and its own atoms may also gain by staying on the other face.", "r²SCAN": 1.51, "PBEsol": 2.15, "RPBE": 1.51}, {"member": "Cu in place of Al", "note": "In r²SCAN, on the faces, the cell without the guest is magnetic, which may be an artefact. In r²SCAN, on the faces, the program questioned a state or an energy (lower_state_not_reached). In r²SCAN, on the faces, the final single point has forces of up to 0.54 eV/Å, so the form may lie somewhat lower. The clean RuAl parts more easily within itself, so this isn't where the joint would break, and its own atoms may also gain by staying on the other face.", "r²SCAN": 1.27, "PBEsol": 1.53, "RPBE": 1.01}, {"member": "Ru in place of Al", "note": "In r²SCAN, on the faces, the cell without the guest is magnetic, which may be an artefact. In r²SCAN, on the faces, the final single point has forces of up to 0.53 eV/Å, so the form may lie somewhat lower. The clean RuAl parts more easily within itself, so this isn't where the joint would break, and its own atoms may also gain by staying on the other face.", "r²SCAN": 1.55, "PBEsol": 2.08, "RPBE": 1.37}], "agreement": {"margin": 0.05, "PBEsol against r²SCAN": {"on_each_member's_sign": {"agree": 7, "disagree": 0}, "on_each_pair's_order": {"agree": 20, "disagree": 0, "too_close_to_tell": 1}, "mean_difference": 0.514, "mean_absolute_difference_as_percent_of_the_mean_size": 27.4, "mean_absolute_difference_in_changes_between_members_as_percent_of_their_mean_size": 7.1}, "RPBE against r²SCAN": {"on_each_member's_sign": {"agree": 7, "disagree": 0}, "on_each_pair's_order": {"agree": 20, "disagree": 0, "too_close_to_tell": 1}, "mean_difference": -0.0971, "mean_absolute_difference_as_percent_of_the_mean_size": 6.9, "mean_absolute_difference_in_changes_between_members_as_percent_of_their_mean_size": 6.2}}}]}